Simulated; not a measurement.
{"formula": "Li2Ga2GeS6", "space_group": "Fdd2", "property": "electric field gradients and quadrupole couplings", "method": {"name": "r²SCAN", "program": "dft", "known_error": "In our tests on 74 crystals, 83 quadrupole couplings of various elements lay typically 10% from the measured ones, and within 25% four times in five, though small ones can be far off."}, "notes": ["The gradients are for atoms at rest. Vzz is the tensor's principal value of largest size. A coupling is the size of eQVzz/h, for the isotope's tabulated quadrupole moment Q (Stone, IAEA, INDC(NDS)-0833, 2021). A site's number counts its element's sites in the structure's order.", "The remaining notes are on the crystal's structure and ground state.", "The gap in r²SCAN is typically 20 to 30% too narrow, by our tests."], "caution": "Some of these results are doubtful; see the notes after them.", "values": {"sites": {"Li": {"Vzz_1e21_V_per_m2": 0.139, "asymmetry": 0.75, "isotope": "7Li", "quadrupole_coupling_size_MHz": 0.134, "highest_NQR_line_MHz": 0.073}, "Ga": {"Vzz_1e21_V_per_m2": 3.35, "asymmetry": 0.93, "Vzz_axis": "at 90° to its shortest bond (to S)", "isotope": "69Ga", "quadrupole_coupling_size_MHz": 13.8, "highest_NQR_line_MHz": 7.85}, "Ge": {"Vzz_1e21_V_per_m2": -2.77, "asymmetry": 0.12, "isotope": "73Ge", "quadrupole_coupling_size_MHz": 13.1, "highest_NQR_line_MHz": 2.18}, "S1": {"Vzz_1e21_V_per_m2": -14.7, "asymmetry": 0.86, "isotope": "33S", "quadrupole_coupling_size_MHz": 24.7, "highest_NQR_line_MHz": 13.8}, "S2": {"Vzz_1e21_V_per_m2": -10.7, "asymmetry": 0.46, "isotope": "33S", "quadrupole_coupling_size_MHz": 18.0, "highest_NQR_line_MHz": 9.32}, "S3": {"Vzz_1e21_V_per_m2": 12.6, "asymmetry": 0.9, "isotope": "33S", "quadrupole_coupling_size_MHz": 21.1, "highest_NQR_line_MHz": 11.9}}}, "structure": {"cell": {"a": 12.245, "b": 22.861, "c": 6.861}, "sites": [["Li", "16b", 0.0824, 0.2035, 0], ["Ga", "16b", 0.1108, 0.1161, 0.5563], ["Ge", "8a", 0, 0, 0.2645], ["S", "16b", 0.0574, 0.427, 0.5796], ["S", "16b", 0.067, 0.3685, 0.1062], ["S", "16b", 0.1022, 0.2735, 0.692]], "relaxed_in": "r²SCAN", "starting_structure": "a calculated one from the Materials Project"}, "ground_state": {"method": "r²SCAN", "program": "dft", "energy_above_hull_meV_per_atom": 33, "magnetic_order": "none"}, "notes_on_the_results": {"notes": ["By Löwdin's projections, Ga's p orbital along the axis of Vzz holds 0.56 electrons, and the two across it 0.57 each on average. These counts move charge from anions to cations, so they compare only between sites with like neighbours, and to about 0.03 electron. In our tests an imbalance of under 0.2 electron followed the gradient poorly.", "Where the asymmetry is near 1, Vzz's sign and axis say little."]}, "run_times": {"this_property": ["r²SCAN single point with electric field gradients (22 atoms, 96 k-points): 14 s on 16 vCPUs (AMD EPYC).", "r²SCAN single point (22 atoms, 96 k-points): 20 s on 16 vCPUs (AMD EPYC).", "Together these used 9.1 vCPU-minutes."]}}